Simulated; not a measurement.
{"formula": "Pd3AuSn2", "space_group": "Pmc2_1", "property": "relaxed structure and formation energy", "method": {"name": "r²SCAN", "program": "dft", "known_error": "On alloys and other crystals with few anions or none in our tests, it missed measured formation enthalpies by 0.05 eV per atom and volumes by 1.5% on average. Its competing phases and elements may have used any of our builds. Put on one zero, their energies agreed within 0.13 meV per atom in nine of ten, but about one magnetic run in fifty ended in another state."}, "notes": ["The values with spin–orbit coupling rest on a further run, with no atom moved. All the others leave it out.", "The hull is built from a list of measured and predicted phases of these elements, in the same method. Most of those were relaxed by a learned potential and then loosely by DFT, which in a few left the potential's cell as it was.", "In our tests the cohesive energies of 22 transition metals missed by 0.4 eV per atom on average, and a compound carries its elements' errors in proportion.", "The states at the Fermi level are averaged over about 0.1 eV.", "A label such as Pd1 counts that element's sites, in the structure's order.", "The formation energy is relative to fcc Pd (ferromagnetic in r²SCAN, unlike the real metal; the moments lower that metal by about 10 meV per Pd atom), fcc Au and grey Sn.", "r²SCAN puts grey tin, the reference for Sn, about 0.1 eV per atom too far below white tin, the metal (against the real difference in Mehl et al., arXiv:2010.07168). So a metal's formation energy can be about 0.1 eV too high for each Sn atom, as our fit to measured intermetallics also finds, with a wide scatter. That changes its energy above the hull only where elemental Sn is a competing phase."], "values": {"formation_energy_eV_per_atom": -0.373, "energy_above_hull_meV_per_atom": 60, "cohesive_energy_eV_per_atom": 4.08, "band_gap_eV": 0.0, "states_at_fermi_level_per_eV_per_atom": 0.31, "unenhanced_sommerfeld_coefficient_mJ_per_K2_per_mol_of_atoms": 0.73, "density_g_per_cm3": 11.95, "volume_Å3_per_atom": 17.45, "magnetic_order": "none", "formation_energy_with_spin_orbit_eV_per_atom": -0.367, "band_gap_with_spin_orbit_eV": 0.0, "states_at_fermi_level_with_spin_orbit_per_eV_per_atom": 0.31, "dimensions_of_bonding": 3, "is_polar": true, "nearest_neighbours_Å": {"Pd–Sn": 2.66, "Au–Sn": 2.83}, "neighbours": {"Pd1": "5 Sn (1 at 2.75, 2 at 2.76 and 2 at 2.99 Å) and 8 Pd at 2.90 to 3.18 Å", "Pd2": "5 Sn at 2.74 to 2.93 Å, 4 Au (2 at 2.97 and 2 at 3.20 Å) and 4 Pd (1 at 2.97, 1 at 3.01 and 2 at 3.25 Å)", "Pd3": "5 Sn (4 at 2.66 to 2.69 and 1 at 3.06 Å), 2 Au at 2.93 and 3.04 Å and 6 Pd (2 at 3.04, 2 at 3.18 and 2 at 3.25 Å)", "Au": "5 Sn (2 at 2.83, 1 at 2.92 and 2 at 3.06 Å), 2 Au at 2.89 Å and 6 Pd at 2.93 to 3.20 Å", "Sn1": "6 Pd at 2.66 to 2.93 Å and 4 Au (2 at 2.83 and 2 at 3.06 Å)", "Sn2": "9 Pd at 2.67 to 3.06 Å and 1 Au at 2.92 Å"}, "shortest_distances_of_other_pairs_Å": {"Sn–Sn": 3.56}, "lowest_mixture_of_other_formulas": [{"formula": "Pd5Sn3", "space_group": "C2/c", "share_of_atoms": 0.667, "formation_energy_eV_per_atom": -0.523, "structure_is_by_analogy": true}, {"formula": "PdSn", "space_group": "Pnma", "share_of_atoms": 0.167, "formation_energy_eV_per_atom": -0.503, "structure_is_from": "the Materials Project"}, {"formula": "Au", "share_of_atoms": 0.167}], "energy_above_that_mixture_meV_per_atom": 60}, "structure": {"cell": {"a": 4.488, "b": 8.234, "c": 5.666}, "sites": [["Pd", "2a", 0, 0.0367, 0], ["Pd", "2a", 0, 0.3119, 0.3399], ["Pd", "2b", 0.5, 0.1921, 0.7163], ["Au", "2b", 0.5, 0.4653, 0.0776], ["Sn", "2a", 0, 0.3477, 0.8246], ["Sn", "2b", 0.5, 0.1309, 0.2497]], "relaxed_in": "r²SCAN", "before_relaxation": {"source": "a calculated one from the Alexandria database", "space_group": "Pmc2_1", "cell": {"a": 4.489, "b": 8.434, "c": 5.679}, "sites": [["Pd", "2a", 0, 0.0326, 0], ["Pd", "2a", 0, 0.3122, 0.3422], ["Pd", "2b", 0.5, 0.1872, 0.7191], ["Au", "2b", 0.5, 0.4744, 0.0819], ["Sn", "2a", 0, 0.345, 0.8323], ["Sn", "2b", 0.5, 0.1326, 0.2471]]}}, "notes_on_the_results": {"notes": ["DFT reaches this structure both by itself and after a learned potential has taken the relaxation's first steps. No distortion of lower symmetry was looked for, except any that an order of spins or orbitals brings, so the crystal may be unstable against one.", "Another structure of this formula, one from the Materials Project in space group P-3m1, lies 14 meV per atom below the crystal. That structure has a formation energy of −0.387 eV per atom and 17.3 Å³ per atom, and is listed with 6 atoms in its primitive cell. On its own mesh of k-points, that structure's gap is zero in r²SCAN.", "No lower state came from starting with parallel spins."]}, "run_times": {"relaxation_and_ground_state": ["The learned potential PET-MAD, first guess at the structure, which DFT may not use (12 atoms): 12 s on 4 vCPUs (Intel Xeon).", "r²SCAN single point, 5 runs (12 atoms): from 30 s (48 k-points, spin-polarised) to 46 s (180 k-points, spin-polarised, light settings) on 4 vCPUs (Intel Xeon), summing to 2.9 min.", "r²SCAN single point (12 atoms, 450 k-points): 27 s on 16 vCPUs (Intel Xeon).", "r²SCAN relaxation, 2 runs (12 atoms): 43 s (450 k-points, 6 steps) and 44 s (180 k-points, 9 steps) on 16 vCPUs (Intel Xeon).", "r²SCAN relaxation (12 atoms, 72 k-points, 5 steps): 47 s on 4 vCPUs (Intel Xeon).", "r²SCAN single point with band energies (12 atoms, 224 k-points, bands at 210 k-points): 30 s on 16 vCPUs (Intel Xeon).", "r²SCAN single point with density of states (12 atoms, 108 k-points, 864-point k-mesh for the density of states): 15 s on 16 vCPUs (Intel Xeon).", "r²SCAN+SOC single point with density of states (12 atoms, 108 k-points, 864-point k-mesh for the density of states): 76 s on 16 vCPUs (Intel Xeon).", "Together these used 78 vCPU-minutes."]}}